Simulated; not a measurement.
{"formula": "Sc2TiAlN", "space_group": "P4/mmm", "property": "optical response and colour of a metal", "method": {"name": "r²SCAN", "program": "dft", "known_error": "In our tests on 21 metals, its reflectance near 633 nm missed the measured one by 4 percentage points in the median, but by 19 to 28 in copper, TiN and AuAl₂, and in an earlier test by 38 in VN."}, "notes": ["The spectrum is that of independent particles, without local fields or spin–orbit coupling. The free electrons' damping isn't calculated, but taken as 0.1 eV. The transitions between bands are smeared by 0.1 eV, and their lifetimes, which would smooth peaks and dips, are left out.", "A reflectance is a flat surface's at normal incidence, and the colour is that of its mirror reflection in daylight. They and ε are means over polarisations. The film is free-standing and has that mean ε, and the sunlight is AM1.5G. The sphere is far smaller than the wavelength, and a value for a range is a mean over photon energy.", "These are the figures of the magnetic order that is given, and can change much with that order. The plasma energy and colour can be far off if the moments are false.", "The lowest plasmon is taken as the first energy at which ε₁ rises through zero with an ε₂ under 2, or under 5 if that zero is sharp. The strongest peak of energy loss can lie far higher. Over 8 eV ε₁ often grazes zero, so the plasmon can be many eV wide, and another zero could have counted. Its energy hasn't been tested against measurement."], "caution": "The crystal's structure or ground state is in some doubt; see the notes after the results.", "structure": {"cell": {"a": 4.408, "c": 4.123}, "sites": [["Sc", "2e", 0, 0.5, 0.5], ["Ti", "1a", 0, 0, 0], ["Al", "1c", 0.5, 0.5, 0], ["N", "1b", 0, 0, 0.5]], "relaxed_in": "r²SCAN", "starting_structure": "a calculated one from the Alexandria database"}, "values": {"unscreened_plasma_energy_of_free_electrons_eV": 3.08, "least_unscreened_plasma_energy_over_polarisations_eV": 2.97, "polarisation_of_plasmon_and_onset": "none, as they are those of the mean ε", "lowest_plasmon_eV": 14.51, "interband_onset_eV": null, "reflectance_percent": {"450 nm": 56, "550 nm": 52, "633 nm": 48, "650 nm": 48}, "permittivity_at_633_nm": {"ε1": 13, "ε2": 20}, "interband_ε2": {"0.5 eV": 15, "0.75 eV": 15, "1 eV": 13, "1.25 eV": 13, "1.5 eV": 15, "2 eV": 21, "3 eV": 15, "5 eV": 5.8}, "colour_CIELAB": {"L*": 77, "a*": 0, "b*": -4, "C*": 4}, "sunlight_absorbed_by_an_opaque_piece_percent": 52, "daylight_through_a_10_nm_film_percent": 20, "width_of_hyperbolic_range_eV": 0.0, "absorption_of_a_small_sphere_in_water_um2_per_um3": {"400 to 700 nm": 12, "700 to 1350 nm": 4.6}, "mean_interband_ε2_from_800_to_2500_nm": 14}, "ground_state": {"method": "r²SCAN", "program": "dft", "energy_above_hull_meV_per_atom": 52, "magnetic_order": "antiferromagnetic"}, "notes_on_the_results": {"notes": ["The free electrons' plasma energy is 3.08 eV (3.0 across c and 3.3 along c). The mean ε₁ first rises through zero at 0.66 eV, but with an ε₂ of 18 that is too damped to count as a plasmon. The lowest zero that is sharp, or has little loss, is the plasmon at 14.51 eV.", "Up to 8 eV, the mean ε₂ of the transitions between bands has local peaks of 23 at 2.2 eV and 8.7 at 5.8 eV. It is already over 1 at 0.3 eV, the lowest energy that is looked at, so no onset is given. A clear window, in which it stays under 1 just above the plasmon, is looked for only where the plasmon lies under 5 eV.", "At 633 nm, depending on the polarisation, it reflects 51% across c and 44% along c, a contrast of 7 points.", "Between 0.5 and 5 eV, a small sphere of it in water absorbs with its most prominent peak at 4.63 eV, where its cross-section for each volume is 75 μm² per μm³ and ε is −2.0 + 5.7i for the polarisation that absorbs most. The sphere's plasmon needs ε₁ near −3.5 and a small ε₂.", "From 4.68 eV to 5.60 eV, ε₁ is negative for one polarisation and positive for another, and that is the widest of several such stretches. But to count as hyperbolic it has to be larger in size than ε₂ in both, and no such range is 0.05 eV wide. Within that stretch it comes nearest at 4.79 eV, where ε is −0.85 + 5.9i across c and 0.83 + 5.4i along c.", "The remaining notes are on the crystal's structure and ground state.", "Only some starts reach its moments, and DFT often gives such a metal moments that the real one lacks, so this one's may not be real."]}, "run_times": {"this_property": ["r²SCAN single point with independent-particle optics (10 atoms, 512 k-points, 123 bands, k·p interpolation between the k-points, spin-polarised): 3.4 min on 4 vCPUs (AMD EPYC)."]}}